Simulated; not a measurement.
{"formula": "Cs6V3Br14", "space_group": "P3", "property": "magnetic ordering temperature, exchange couplings and magnons", "method": {"name": "r²SCAN+U+rVV10 (U = 1 eV on V) fit to collinear orders' energies, with a classical Monte Carlo", "program": "The DFT code and UppASD 6.0.2", "known_error": "On oxides and fluorides with a U it was mostly too low, and came within a quarter of the measured ordering temperature for 7 of 9 in our first test but only 1 of 11 in a second, where it gave 0.1 to 2 times the measured one, and it was far too high for a ferromagnetic iodide."}, "notes": ["These values belong to the calculated collinear order, which may well not be the real one, and another order would have others.", "The couplings are from the energies of collinear orders, with the relaxed crystal held. 15 runs were made, in cells of up to 46 atoms. The k-meshes have 12 to 24 points.", "The Curie–Weiss temperature is much rougher than an ordering temperature, and can have the wrong sign where couplings compete.", "A coupling's neighbours are the number of such pairs that an atom of its first site has, on average.", "With a U the couplings and magnons may still be too strong. Classical spins order too low, which can hide that in the temperature.", "An element's sites are numbered as they come in the structure.", "The remaining notes are on the crystal's structure and ground state.", "In our tests on five chlorides and bromides, the gap in r²SCAN with a U was up to 1.5 eV too narrow.", "r²SCAN+U+rVV10 can choose the wrong magnetic order, or give one to a crystal that really has none."], "caution": "Some of these results are doubtful; see the notes after them.", "structure": {"cell": {"a": 12.684, "c": 6.499}, "sites": [["Cs", "3d", 0.0188, 0.4601, 0], ["Cs", "3d", 0.3151, 0.2105, 0.4541], ["V", "1a", 0, 0, 0.0001], ["V", "1b", "1/3", "2/3", 0.5385], ["V", "1c", "2/3", "1/3", 0.7261], ["Br", "1a", 0, 0, 0.6333], ["Br", "1b", "1/3", "2/3", 0.1707], ["Br", "3d", 0.0759, 0.2037, 0.1172], ["Br", "3d", 0.2056, 0.7435, 0.6515], ["Br", "3d", 0.4591, 0.2594, 0.9498], ["Br", "3d", 0.5318, 0.1263, 0.5023]], "relaxed_in": "r²SCAN+U+rVV10 (U = 1 eV on V)", "starting_structure": "a calculated one from the Alexandria database"}, "values": {"curie_temperature_K": 1.9, "mean_field_temperature_K": 2.4, "curie_weiss_temperature_K": 2.2, "model_keeps_the_order": true, "magnon_bandwidth_meV": 1.1, "mean_spins_with_what_they_induce_μB": {"V1": 2.0, "V2": 2.0, "V3": 3.0}, "chief_couplings": [{"pair": "V1–V1", "distance_Å": 6.5, "neighbours": 2, "J_meV": -0.02}, {"pair": "V2–V2", "distance_Å": 6.5, "neighbours": 2, "J_meV": -0.01}, {"pair": "V3–V3", "distance_Å": 6.5, "neighbours": 2, "J_meV": -0.03}, {"pair": "V2–V3", "distance_Å": 7.42, "neighbours": 3, "J_meV": 0.07}, {"pair": "V2–V3", "distance_Å": 9.03, "neighbours": 3, "J_meV": 0.03}, {"pair": "V1–V3", "distance_Å": 7.54, "neighbours": 3, "J_meV": 0.04}, {"pair": "V1–V3", "distance_Å": 8.71, "neighbours": 3, "J_meV": 0.07}, {"pair": "V1–V2", "distance_Å": 7.91, "neighbours": 3, "J_meV": 0.09}, {"pair": "V1–V2", "distance_Å": 8.12, "neighbours": 3, "J_meV": 0.05}]}, "ground_state": {"method": "r²SCAN+U+rVV10", "program": "dft", "energy_above_hull_meV_per_atom": 104, "magnetic_order": "ferromagnetic", "kind_of_order_is_decided_in_this_method": false}, "notes_on_the_results": {"notes": ["They are fitted to E = −Σ J e·e over pairs of unit vectors, so a positive J favours parallel spins. There are 9 couplings, out to 9.0 Å, which take in those of longer bonds. The fit misses the energies by 0.00 meV per spin, where those energies span 0.47 meV per spin.", "All of one atom's couplings add up to: V1 +0.67, V2 +0.65, V3 +0.53 meV.", "In the model this order is stable against every small turn, so no spiral, canting or other order lies lower.", "The order's stiffness depends on distant couplings, which stand in for all longer ones, so the Monte Carlo's figure is rough.", "The magnons are from linear spin-wave theory without anisotropy, and the stiffness D of ħω = Dq² is 5.1 meV Å², the geometric mean of three principal values that run from 2.3 to 7.6. That is an exchange stiffness A of 0.02 pJ/m. But the long waves depend too much on distant couplings for that to be given as a value.", "With the same couplings, quantum spins that all had one S would have mean-field and Curie–Weiss temperatures (S + 1)/S times as large as these classical ones. But the model's moments differ in size, and if the real spins do too, no such factor holds.", "The remaining notes are on the crystal's structure and ground state.", "The magnetic order is undecided, since the lowest states are too close to rank with confidence.", "The gap depends on the order: in r²SCAN+U+rVV10 and on the same k-points, another state, with opposed spins and no net moment, has a gap that is 0.13 eV wider."]}, "run_times": {"this_property": ["r²SCAN+U+rVV10 single point, 15 runs (spin-polarised): from 11 s (23 atoms, 24 k-points) to 55 s (46 atoms, 12 k-points) on 16 vCPUs, summing to 5.9 min.", "UppASD, classical Heisenberg Monte Carlo temperature scan with the model's ground state and spin waves (3 spins and 21 couplings per cell, supercells of some thousands of spins): 20 s on 16 vCPUs (AMD EPYC).", "Together these used 1.7 vCPU-hours."]}}